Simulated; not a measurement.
{"formula": "Rb2Sr(TeO3)2", "space_group": "R-3m", "property": "band gap", "method": {"name": "HSE06, without phonons or spin–orbit coupling, but for the values that name the coupling", "program": "dft", "known_error": "In our tests on crystals other than halides to which it gave 4 to 6 eV, HSE06 missed 14 measured band gaps by 0.4 eV on average, nearly always too narrow, and 28 edges of absorption by as much, either way."}, "notes": ["HSE06's band edges were sought on its k-mesh, at points where the ground state's bands lie at or near their edges, and where its own levels pointed to a narrower gap. So a place that symmetry doesn't fix is usually taken from those bands, and is only rough.", "The change that spin–orbit coupling makes to the gap is from HSE06 made self-consistent with it.", "Coordinates of k are in the reciprocal axes of the conventional cell."], "values": {"band_gap_eV": 4.82, "gap_type": "indirect", "valence_top_at": "zone-boundary point k = (0, 0.5, 1)", "conduction_bottom_at": "near k = (0.32, 0.3, 0.05)", "least_direct_gap_eV": 4.87, "least_direct_gap_at": "near k = (0.32, 0.35, 0.31)", "band_gap_with_spin_orbit_eV": 4.82, "least_direct_gap_with_spin_orbit_eV": 4.87}, "structure": {"cell": {"a": 6.225, "c": 20.302}, "sites": [["Rb", "6c", 0, 0, 0.1906], ["Sr", "3a", 0, 0, 0], ["Te", "6c", 0, 0, 0.3757], ["O", "18h", 0.1563, 0.8437, 0.5856]], "relaxed_in": "r²SCAN", "starting_structure": "a calculated one, made by putting other elements into a structure from the Materials Project or the Crystallography Open Database and relaxing it with the learned potential PET-OMat"}, "ground_state": {"method": "r²SCAN", "program": "dft", "energy_above_hull_meV_per_atom": 22, "band_gap_eV": 3.99, "band_gap_with_spin_orbit_eV": 3.99, "magnetic_order": "none"}, "run_times": {"this_property": ["HSE06 single point with band energies, 2 runs (11 atoms, 25 k-points): 20 s (bands at 5 k-points) and 44 s (bands at 3 k-points) on 16 vCPUs (Intel Xeon).", "HSE06+SOC single point with band energies (11 atoms, 25 k-points, bands at 3 k-points): 43 s on 16 vCPUs (AMD EPYC).", "Together these used 29 vCPU-minutes."]}}